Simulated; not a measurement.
{"material": "amorphous SiO₂/largely crystalline HfO₂ with an oxide layer of 50% Sc and 50% Sr", "family": "dipole layers between amorphous silica and largely crystalline hafnia", "design": {"dopant": "Sr", "codopant": "Sc", "share": 50}, "added_cations_1e14_per_cm2": {"Sc": 3.63, "Sr": 3.63}, "method": "Learned potentials made this structure. NEP89 quenched the two films, and PET-MAD relaxed them, and then, with every mass set to 25 u, melted the middle of the stack at 5000 K, held it at 3200 K for 4.5 ps, cooled it to 1400 K in 9 ps and then to 100 K, and relaxed it. r²SCAN at 500 eV (PAW, Γ point, dipole correction) then relaxed it for up to 12 steps, towards 0.12 eV/Å. Atoms tagged 0 stayed where the potentials put them, and those tagged 2 moved as one body. The undoped stacks' and crystalline oxides' values were calculated beforehand in the DFT code, with the same PAW files. A threshold shift is the vacuum step of a blank, which is the same stack with a layer of HfO₂, less this stack's.", "check_against_measurements": "This method missed its check: for six elements, differences between mean shifts were 0.32 V off, where 0.25 was allowed and predicting no change gives 0.44. That supports a large change's direction, and not its size. The other quantities are unchecked. Measured with Sc alone, in other stacks: −0.05 V for a whole film of its oxide, with fixed charge taken out (Adachi et al., ECS Transactions 11(4), 157, 2007). Measured with Sr alone, in other stacks: the most negative of five caps of unknown dose (Kirsch et al., Applied Physics Letters, 2008), whose shifts were 0.25 to 0.6 V in size (Sivasubramani et al., VLSI Symposium 2007).", "limits": "There is no silicon channel, gate metal or fixed charge, and the layer was put at the interface by hand. The potentials have no explicit long-range electrostatics. PET-MAD's energies favour large dipoles more than r²SCAN's do, so it probably exaggerates differences between layers. The slab's free faces can set its gap. The melt's height is fixed by an assumed volume for each oxide, which the added thickness mostly repeats.", "note": "This is one small glass. Its step scatters from glass to glass by 0.6 to 1.2 V, depending on the layer, so only the mean of many is a prediction. A state's shares are as the DFT code divides it among the atoms, and another division would give other shares.", "zero_of_the_shifts": "The blank only adds HfO₂ to HfO₂, which should shift nothing, yet its vacuum step lies 0.26 ± 0.05 V from that of the stack with no layer, for an unknown cause. So the zero of these shifts is unsure by about that much, and those from the blank were mostly more negative than the measured ones.", "threshold_shift_of_all_cells_V": {"mean": -0.715, "standard_error": 0.079, "cells": 128, "mean_from_the_stack_with_no_layer": -0.45}, "r2SCAN": {"vacuum_step_hafnia_less_silica_eV": -0.444, "slab_gap_eV": 4.107, "highest_filled_state_shares": {"Si": 0.01, "O": 0.94, "Hf": 0.04, "Sc": 0.01, "Sr": 0.0}, "lowest_empty_state_shares": {"Si": 0.0, "O": 0.4, "Hf": 0.56, "Sc": 0.04, "Sr": 0.0}, "threshold_shift_V": -1.183, "largest_force_left_eV_per_angstrom": 0.1, "dopants": {"Sc": {"effective_coordination_number": 5.03, "oxygen_bond_angstrom": 2.086, "share_of_its_oxygens_on_Si": 0.26, "share_of_its_oxygens_on_Hf": 0.79}, "Sr": {"effective_coordination_number": 5.3, "oxygen_bond_angstrom": 2.534, "share_of_its_oxygens_on_Si": 0.81, "share_of_its_oxygens_on_Hf": 0.29}}, "Si_O_Si_bridges": 39, "oxygens_on_one_Si": 18, "O_O_bonds": 0}, "structure_from_the_learned_potentials": {"cell_angstrom": [10.5, 10.5, 29.0], "elements": "Si Si O O Si O O Si O Si Si Si O O O O Si Si O O O O Si O O O O O Si O Si O O O O O Si O Si O Si O O O O O O O O O Si O Si Si Si Si O Si O O O O O Si Si O O O O O O Si O O O O O O Hf O O O O O Hf O O Hf O Hf O O Hf O O O Hf Hf O Hf Hf O O Hf O O O O Hf Hf O Hf Hf Hf O O O O Hf O O O O O O O Hf O Hf Hf O O Hf O O O O Hf Hf Hf O Hf O O Sc Sc Sr Sc O O O O Sr O O O O O Sr Sr O Sc", "tags": "100111101110010111010010101001011010100111000111111010001110000100111010112212212112222221111121121222211212222121211112221111112122212121211122111111111111111111", "positions_angstrom": [[6.462, 4.239, 13.652], [10.06, 7.42, 6.337], [2.42, 7.739, 7.475], [3.317, 8.007, 9.824], [8.211, 10.046, 12.958], [0.626, 3.372, 9.53], [6.78, 5.404, 10.278], [6.4, 3.985, 6.883], [4.946, 6.754, 11.336], [9.216, 2.9, 16.534], [8.475, 2.53, 11.942], [7.18, 6.887, 6.03], [9.618, 8.591, 7.388], [0.612, 9.688, 15.39], [2.889, 2.609, 8.399], [0.819, 9.546, 10.141], [1.01, 2.684, 11.029], [8.007, 4.48, 9.618], [6.654, 5.325, 5.94], [10.12, 2.431, 11.827], [2.307, 5.9, 5.679], [6.117, 7.909, 5.3], [5.339, 5.24, 10.96], [0.992, 3.598, 6.873], [4.273, 4.421, 9.989], [8.722, 7.001, 5.471], [8.602, 10.001, 14.529], [6.251, 1.048, 8.447], [8.091, 9.01, 7.753], [5.42, 4.354, 12.3], [3.432, 8.661, 8.325], [1.898, 1.312, 10.577], [10.137, 8.141, 19.054], [0.709, 1.144, 8.32], [8.036, 3.053, 10.436], [4.889, 4.062, 7.452], [0.502, 9.101, 11.744], [2.571, 5.163, 8.153], [4.986, 8.916, 5.925], [4.157, 8.929, 12.385], [1.578, 0.209, 9.35], [0.32, 7.514, 11.65], [0.806, 8.001, 5.432], [0.138, 6.085, 7.097], [6.625, 2.439, 6.302], [5.515, 9.102, 10.008], [6.047, 0.926, 10.942], [9.435, 9.577, 11.983], [1.488, 9.802, 12.788], [9.251, 5.445, 9.856], [3.076, 6.169, 16.05], [2.778, 10.134, 8.318], [9.696, 10.429, 15.669], [1.266, 2.675, 8.208], [3.678, 4.028, 8.519], [6.469, 0.862, 6.822], [2.93, 4.538, 16.048], [4.48, 8.303, 10.975], [7.832, 3.61, 12.979], [7.447, 4.266, 8.082], [7.717, 10.283, 6.766], [4.834, 8.659, 7.531], [3.55, 8.438, 5.238], [6.396, 10.492, 9.746], [1.484, 5.181, 6.928], [7.299, 7.582, 7.516], [0.211, 3.312, 16.938], [7.807, 9.568, 9.275], [8.012, 1.114, 12.564], [5.354, 0.035, 5.897], [4.76, 1.607, 16.782], [2.321, 7.546, 5.86], [10.31, 4.016, 19.582], [1.728, 7.022, 15.803], [3.701, 4.32, 23.711], [6.146, 7.814, 23.759], [9.381, 7.206, 15.992], [6.466, 6.062, 21.946], [7.583, 0.814, 22.226], [2.532, 4.535, 20.073], [3.745, 6.059, 21.75], [4.061, 9.361, 15.206], [9.439, 1.551, 15.588], [9.0, 9.562, 21.75], [7.583, 4.313, 22.232], [8.954, 7.814, 23.707], [3.7, 0.815, 23.702], [2.334, 7.811, 22.228], [6.141, 0.81, 23.751], [1.329, 4.127, 18.29], [2.35, 1.16, 16.1], [8.459, 5.857, 18.149], [0.411, 7.986, 16.945], [6.494, 8.369, 15.61], [8.947, 0.816, 23.703], [7.023, 8.972, 12.749], [6.666, 6.015, 19.332], [10.248, 6.062, 23.335], [7.82, 7.594, 20.124], [2.334, 4.313, 22.233], [4.999, 9.56, 23.33], [6.465, 2.564, 21.944], [1.22, 9.563, 21.948], [3.764, 2.664, 15.51], [4.793, 1.157, 19.423], [6.145, 4.309, 23.762], [9.994, 0.498, 19.564], [8.993, 2.567, 21.75], [4.997, 6.06, 23.338], [2.331, 0.814, 22.231], [3.744, 2.57, 21.752], [3.501, 6.381, 19.611], [7.586, 7.812, 22.232], [3.139, 0.695, 17.956], [1.215, 6.061, 21.941], [7.38, 0.54, 20.113], [6.679, 9.335, 18.209], [3.526, 6.639, 17.597], [5.521, 9.862, 19.766], [8.952, 4.32, 23.708], [3.747, 9.56, 21.746], [1.214, 2.562, 21.941], [2.302, 0.628, 20.027], [2.249, 7.875, 20.175], [1.619, 9.601, 17.858], [7.731, 4.453, 20.168], [1.004, 9.654, 19.717], [0.829, 6.095, 18.266], [10.246, 9.561, 23.337], [9.674, 6.057, 19.615], [0.896, 7.81, 23.758], [0.89, 0.814, 23.76], [4.996, 2.562, 23.337], [4.225, 9.499, 18.163], [0.894, 4.31, 23.758], [5.165, 7.547, 19.666], [3.703, 7.813, 23.7], [5.139, 8.052, 17.009], [10.245, 2.563, 23.335], [7.824, 6.06, 16.07], [8.316, 2.318, 17.768], [2.478, 10.325, 14.519], [6.47, 9.561, 21.938], [8.993, 6.064, 21.75], [4.159, 3.057, 19.755], [8.978, 2.343, 19.642], [4.169, 2.112, 11.739], [5.326, 8.197, 13.997], [5.545, 3.28, 14.584], [8.426, 4.139, 15.86], [9.221, 9.805, 17.086], [2.834, 2.738, 18.277], [8.303, 7.482, 11.043], [6.231, 6.362, 17.358], [4.337, 6.784, 15.235], [2.005, 3.71, 11.689], [6.839, 5.709, 14.224], [5.017, 4.839, 19.467], [6.845, 0.557, 16.411], [1.174, 5.77, 10.436], [3.366, 1.527, 13.863], [8.536, 9.522, 19.113]]}, "structure_after_r2SCAN": {"cell_angstrom": [10.5, 10.5, 29.0], "elements": "Si Si O O Si O O Si O Si Si Si O O O O Si Si O O O O Si O O O O O Si O Si O O O O O Si O Si O Si O O O O O O O O O Si O Si Si Si Si O Si O O O O O Si Si O O O O O O Si O O O O O O Hf O O O O O Hf O O Hf O Hf O O Hf O O O Hf Hf O Hf Hf O O Hf O O O O Hf Hf O Hf Hf Hf O O O O Hf O O O O O O O Hf O Hf Hf O O Hf O O O O Hf Hf Hf O Hf O O Sc Sc Sr Sc O O O O Sr O O O O O Sr Sr O Sc", "tags": "100111101110010111010010101001011010100111000111111010001110000100111010112212212112222221111121121222211212222121211112221111112122212121211122111111111111111111", "positions_angstrom": [[6.551, 4.111, 13.492], [10.06, 7.42, 6.337], [2.42, 7.739, 7.475], [3.34, 7.942, 9.801], [8.296, 9.779, 12.709], [0.667, 3.357, 9.541], [6.838, 5.245, 10.353], [6.4, 3.985, 6.883], [5.059, 6.81, 11.301], [9.72, 2.449, 16.105], [8.493, 2.289, 11.744], [7.18, 6.887, 6.03], [9.618, 8.591, 7.388], [0.956, 9.22, 15.038], [2.889, 2.609, 8.399], [0.839, 9.413, 9.977], [1.04, 2.602, 11.014], [8.06, 4.382, 9.61], [6.654, 5.325, 5.94], [10.145, 2.309, 11.753], [2.307, 5.9, 5.679], [6.117, 7.909, 5.3], [5.367, 5.257, 10.958], [0.992, 3.598, 6.873], [4.263, 4.482, 9.978], [8.722, 7.001, 5.471], [8.897, 9.545, 14.204], [6.251, 1.048, 8.447], [8.091, 9.01, 7.753], [5.373, 4.37, 12.303], [3.432, 8.661, 8.325], [1.912, 1.238, 10.531], [10.62, 7.722, 18.675], [0.709, 1.144, 8.32], [8.16, 2.862, 10.226], [4.889, 4.062, 7.452], [0.532, 8.968, 11.565], [2.571, 5.163, 8.153], [4.986, 8.916, 5.925], [4.069, 8.932, 12.348], [1.561, 0.166, 9.308], [0.558, 7.374, 11.715], [0.806, 8.001, 5.432], [0.138, 6.085, 7.097], [6.625, 2.439, 6.302], [5.351, 9.304, 9.981], [6.25, 0.994, 10.947], [9.408, 9.233, 11.66], [1.437, 9.846, 12.536], [9.306, 5.312, 9.972], [3.492, 5.853, 15.657], [2.778, 10.134, 8.318], [10.044, 9.96, 15.288], [1.266, 2.675, 8.208], [3.678, 4.028, 8.519], [6.469, 0.862, 6.822], [3.206, 4.244, 15.855], [4.483, 8.333, 10.934], [7.768, 3.372, 12.696], [7.447, 4.266, 8.082], [7.717, 10.283, 6.766], [4.834, 8.659, 7.531], [3.55, 8.438, 5.238], [6.451, 10.518, 9.739], [1.484, 5.181, 6.928], [7.299, 7.582, 7.516], [0.706, 2.889, 16.497], [7.763, 9.589, 9.244], [8.2, 0.874, 12.484], [5.354, 0.035, 5.897], [5.117, 1.021, 16.325], [2.321, 7.546, 5.86], [10.872, 3.591, 19.12], [2.134, 6.667, 15.4], [4.258, 3.938, 23.28], [6.703, 7.432, 23.327], [9.811, 6.809, 15.475], [7.023, 5.681, 21.515], [8.14, 0.433, 21.795], [3.056, 4.116, 19.604], [4.302, 5.677, 21.319], [4.076, 8.934, 15.056], [9.881, 1.086, 15.191], [9.556, 9.18, 21.318], [8.14, 3.932, 21.801], [9.51, 7.433, 23.276], [4.257, 0.433, 23.27], [2.891, 7.43, 21.797], [6.698, 0.428, 23.32], [1.879, 3.765, 17.758], [2.591, 0.777, 15.788], [8.992, 5.422, 17.719], [0.836, 7.591, 16.553], [6.604, 8.456, 15.288], [9.504, 0.435, 23.272], [7.044, 8.776, 12.54], [7.182, 5.645, 18.899], [10.804, 5.68, 22.904], [8.321, 7.21, 19.699], [2.891, 3.932, 21.801], [5.556, 9.178, 22.899], [7.022, 2.183, 21.513], [1.776, 9.181, 21.517], [4.032, 2.297, 15.349], [5.299, 0.821, 19.019], [6.702, 3.928, 23.331], [10.489, 0.076, 19.132], [9.55, 2.186, 21.319], [5.554, 5.679, 22.907], [2.888, 0.432, 21.8], [4.301, 2.188, 21.32], [4.007, 5.978, 19.175], [8.143, 7.43, 21.801], [3.54, 0.224, 17.536], [1.772, 5.68, 21.51], [7.902, 0.191, 19.71], [7.102, 8.978, 17.898], [4.021, 6.352, 17.169], [5.981, 9.56, 19.465], [9.508, 3.938, 23.277], [4.304, 9.178, 21.314], [1.771, 2.181, 21.51], [2.766, 0.251, 19.574], [2.768, 7.467, 19.758], [2.06, 9.138, 17.458], [8.324, 4.137, 19.745], [1.482, 9.21, 19.325], [1.332, 5.708, 17.85], [10.803, 9.18, 22.906], [10.196, 5.569, 19.222], [1.453, 7.428, 23.327], [1.447, 0.432, 23.328], [5.553, 2.181, 22.906], [4.62, 9.095, 17.993], [1.451, 3.928, 23.327], [5.674, 7.117, 19.232], [4.26, 7.431, 23.269], [5.622, 7.779, 16.817], [10.802, 2.181, 22.904], [8.395, 5.558, 15.743], [8.823, 1.952, 17.37], [2.74, 10.029, 14.136], [7.027, 9.179, 21.507], [9.55, 5.683, 21.318], [4.656, 2.683, 19.287], [9.567, 1.913, 19.216], [4.222, 2.085, 11.55], [5.394, 8.032, 13.8], [5.759, 3.209, 14.549], [8.951, 3.672, 15.378], [9.596, 9.365, 16.725], [3.406, 2.364, 17.697], [8.61, 6.761, 11.917], [6.789, 6.1, 16.917], [4.696, 6.316, 14.693], [2.053, 3.6, 11.689], [7.279, 5.513, 13.928], [5.554, 4.44, 18.976], [7.287, 0.251, 16.096], [1.32, 5.683, 10.428], [3.702, 1.282, 13.633], [9.001, 9.109, 18.738]]}, "run_times": ["melt and quench of 2 cells with the learned potential PET-MAD, 64 runs (162 atoms): 1,805 to 4,701 s each on 4 vCPUs (AMD EPYC, Intel Xeon).", "r²SCAN relaxation, 128 runs (162 atoms): 118 to 1,779 s each on 16 vCPUs (AMD EPYC, Intel Xeon).", "HSE06 single point, 4 runs (162 atoms): 430 to 992 s each on 16 vCPUs (AMD EPYC, Intel Xeon)."]}